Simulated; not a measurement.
{"formula": "Pb2CeF8", "space_group": "C2/m", "property": "Bader charges", "method": {"name": "r²SCAN+rVV10, with Bader's analysis of the density", "program": "our DFT code", "known_error": "In our tests on over 100 crystals, our DFT code's and VASP's mean charges of an element differed by 0.01 e in the median, and by about 0.3 e at most, in perchlorates, where our DFT code's match a calculation with all the electrons."}, "notes": ["Sites are numbered by element in the order of the structure's list, and are given only where an element's atoms differ by 0.05 e or more.", "A Bader charge is not an oxidation state: in a salt it's usually smaller, and in an alloy it also counts how the atoms share the space.", "Our own script averages the atoms' charges, and gives any maximum of the density on a bond between two like atoms of a non-metal or metalloid to those atoms.", "The values leave out spin–orbit coupling."], "caution": "The crystal's structure or ground state is in some doubt; see the notes after the results.", "structure": {"cell": {"a": 14.485, "b": 4.054, "c": 5.678, "beta": 110.78}, "sites": [["Pb", "4i", 0.3192, 0, 0.3252], ["Ce", "2a", 0, 0, 0], ["F", "4i", 0.094, 0, 0.3999], ["F", "4i", 0.1459, 0, 0.9539], ["F", "4i", 0.2851, 0, 0.6996], ["F", "4i", 0.4835, 0, 0.1973]], "relaxed_in": "r²SCAN+rVV10", "starting_structure": "a calculated one from the Alexandria database"}, "values": {"mean_charges_e": {"Pb": 1.65, "Ce": 2.67, "F": -0.75}, "charges_of_unlike_sites_e": {"F1": -0.72, "F2": -0.74, "F3": -0.78, "F4": -0.74}, "mean_basin_volumes_Å3": {"Pb": 19.1, "Ce": 14.8, "F": 12.9}}, "ground_state": {"method": "r²SCAN+rVV10", "program": "our DFT code", "energy_above_hull_meV_per_atom": 0, "magnetic_order": "none"}, "notes_on_the_results": {"notes": ["The remaining notes are on the crystal's structure and ground state.", "Spin–orbit coupling narrows the gap in r²SCAN+rVV10 little, if at all. In our tests on such compounds of Pb, Bi or Po, that gap was typically 20 to 30% narrower than HSE06's, which may itself be too wide."]}, "run_times": {"this_property": ["Our DFT code, r²SCAN+rVV10 single point with Bader charges (11 atoms, 243 k-points): 13 s on 16 vCPUs (Intel Xeon)."]}}